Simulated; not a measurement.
{"material": "amorphous Zn₀.₉Y₀.₁O₁.₀₅ on InAlAs₂", "family": "amorphous insulators on silicon, germanium and other cubic channels", "design": {"channel": "InAlAs2", "host": "Zn", "guest": "Y", "share": 0.1, "nitrogen": 0}, "what": "one periodic stack of amorphous Zn₀.₉Y₀.₁O₁.₀₅ and InAlAs₂(001), with two interfaces", "formula": "Al24In24Y10Zn85As40O112", "method": "A stack is periodic, with two abrupt interfaces on InAlAs₂(001), and has no native oxide, interlayer, hydrogen or fixed charge. Both of the channel's faces end in Al and In. The insulator has just enough extra anions to take the electrons of the faces' cut bonds. The channel is an unstrained, ordered cell of eight atoms, and not a random alloy. The insulator was melted and quenched between the faces by the learned potential PET-MAD, with every mass set to 25 u, under restraints that keep the channel whole, its back bonds free of anions, the anions apart and the film unpolarised. Then r²SCAN relaxed it for up to about eight steps at one k-point, with the channel's inner planes held, and lined up the two sides by the potentials at their atoms. The insulator's edges are medians over 6 cells of the glass alone, which PET-MAD quenched and r²SCAN relaxed. They are from PBE0 with 1/ε∞ of exact exchange, in one snapshot of PET-MAD's zero-point and 300 K vibrations. The channel's edges are HSE06's at r²SCAN's lattice, with the valence edge raised as spin–orbit coupling raises r²SCAN's. The code is our DFT code, but for the channel's lattice and spin–orbit shift and the glass's ε∞, which are VASP's.", "check_against_measurements": {"summary": "This method failed its check, against internal photoemission from one group on 12 channels and photoemission from seven groups on silicon. Between channels, a change in the insulator's conduction edge over the channel's valence edge was 0.68 eV off (root mean square), where 0.5 was allowed and predicting no change gives 0.70. A change of insulator was 0.69 eV off for electrons, against 0.64, and 0.87 for holes, against 0.92. Without silica, both were about twice as far off as predicting no change. Against internal photoemission, the conduction edges of insulators other than silica lay 0.5 eV too low on silicon, on average, and 0.5 eV too high on germanium. Barriers for holes were 0.7 eV too high on average, and Al₂O₃'s and HfO₂'s on silicon 0.9 to 2.3 eV too high. Nine of the alloy channels weren't compared, SiGe among them. The channel's gap, which the barrier for electrons subtracts, is unchecked, as are the density, the permittivity and the bonds.", "properties": {}}, "caveats": ["The potential feels no long-range field, and it sets where the ions near the interface end up, and so the interface's dipole. Melting eight pairs again in r²SCAN moved their mean barriers by up to 0.7 eV, and the standard errors leave that out.", "A stack has a gap if r²SCAN gives it over 0.3 eV at its one k-point. The others are averaged in, and the mean is unsound if they are the majority.", "By our own rule, a cell is partly crystallised if its cations' strongest Bragg peak is over half a perfect crystal's. Glassy ones have 0.15 to 0.4 of it, and some lie between.", "The hybrid's gaps of these glasses can miss those of real films by about 2 eV either way. Silica's is 9.9 eV against a measured 8.9 (Afanas'ev and Stesmans, 2000)."], "this_stack": {"electron_barrier_ev": -0.524, "hole_barrier_ev": 2.375, "r2scan_gap_at_one_k_point_ev": 0.961}, "mean_of_all_stacks": {"electron_barrier_ev": -0.605, "hole_barrier_ev": 2.457, "percent_with_a_gap": 90.0}, "partly_crystallised": false, "strongest_bragg_peak_of_the_cations": 0.182, "mean_atom_of_the_channel_faces": {"bonds_to_insulator_anions": 2.125, "bonds_to_insulator_cations": 0.5, "bonds_along_the_face": 0.0, "share_with_under_four_bonds": 0.0}, "largest_force_left_ev_angstrom": 0.138, "quench_ps": 15.6, "structure_from_learned_potential": {"lattice_angstrom": [[11.771, 0.0, 0.0], [0.0, 11.771, 0.0], [0.0, 0.0, 36.858]], "sites_fractional": [["Al", 0.0084, 0.037, 0.4154], ["In", 0.2284, 0.2372, 0.3919], ["Al", 0.9689, 0.467, 0.4014], ["In", 0.2462, 0.7541, 0.3828], ["Al", 0.4866, 0.9615, 0.4095], ["In", 0.7539, 0.2594, 0.3911], ["Al", 0.5113, 0.5573, 0.4142], ["In", 0.7462, 0.7299, 0.3883], ["As", 0.1051, 0.3785, 0.3566], ["As", 0.3937, 0.1151, 0.3655], ["As", 0.0974, 0.8936, 0.3591], ["As", 0.4003, 0.6227, 0.3573], ["As", 0.5941, 0.3816, 0.3618], ["As", 0.8926, 0.1211, 0.36], ["As", 0.6089, 0.8777, 0.3599], ["As", 0.898, 0.6126, 0.356], ["Al", 0.9964, 0.2474, 0.3182], ["In", 0.2512, 0.0011, 0.3205], ["Al", 0.0023, 0.7536, 0.3191], ["In", 0.2519, 0.5009, 0.3193], ["Al", 0.4988, 0.2488, 0.3212], ["In", 0.7507, 0.0024, 0.3204], ["Al", 0.503, 0.7529, 0.3179], ["In", 0.7434, 0.4918, 0.3204], ["As", 0.1142, 0.125, 0.2794], ["As", 0.3858, 0.375, 0.2794], ["As", 0.1142, 0.625, 0.2794], ["As", 0.3858, 0.875, 0.2794], ["As", 0.6142, 0.125, 0.2794], ["As", 0.8858, 0.375, 0.2794], ["As", 0.6142, 0.625, 0.2794], ["As", 0.8858, 0.875, 0.2794], ["Al", 0.0, 0.0, 0.2395], ["In", 0.25, 0.25, 0.2395], ["Al", 0.0, 0.5, 0.2395], ["In", 0.25, 0.75, 0.2395], ["Al", 0.5, 0.0, 0.2395], ["In", 0.75, 0.25, 0.2395], ["Al", 0.5, 0.5, 0.2395], ["In", 0.75, 0.75, 0.2395], ["As", 0.1142, 0.375, 0.1996], ["As", 0.3858, 0.125, 0.1996], ["As", 0.1142, 0.875, 0.1996], ["As", 0.3858, 0.625, 0.1996], ["As", 0.6142, 0.375, 0.1996], ["As", 0.8858, 0.125, 0.1996], ["As", 0.6142, 0.875, 0.1996], ["As", 0.8858, 0.625, 0.1996], ["Al", 0.0, 0.25, 0.1597], ["In", 0.25, 0.0, 0.1597], ["Al", 0.0, 0.75, 0.1597], ["In", 0.25, 0.5, 0.1597], ["Al", 0.5, 0.25, 0.1597], ["In", 0.75, 0.0, 0.1597], ["Al", 0.5, 0.75, 0.1597], ["In", 0.75, 0.5, 0.1597], ["As", 0.1142, 0.125, 0.1198], ["As", 0.3858, 0.375, 0.1198], ["As", 0.1142, 0.625, 0.1198], ["As", 0.3858, 0.875, 0.1198], ["As", 0.6142, 0.125, 0.1198], ["As", 0.8858, 0.375, 0.1198], ["As", 0.6142, 0.625, 0.1198], ["As", 0.8858, 0.875, 0.1198], ["Al", 0.0058, 0.9965, 0.0794], ["In", 0.2507, 0.2494, 0.0768], ["Al", 0.0034, 0.4939, 0.0756], ["In", 0.2527, 0.7469, 0.0799], ["Al", 0.5046, 0.9984, 0.0796], ["In", 0.7551, 0.2493, 0.0798], ["Al", 0.5022, 0.4973, 0.0802], ["In", 0.7587, 0.7449, 0.0779], ["As", 0.1256, 0.3736, 0.032], ["As", 0.392, 0.1195, 0.0387], ["As", 0.1222, 0.8713, 0.0378], ["As", 0.3993, 0.6316, 0.0403], ["As", 0.6174, 0.3742, 0.0408], ["As", 0.9017, 0.131, 0.041], ["As", 0.6274, 0.88, 0.0399], ["As", 0.892, 0.6229, 0.0341], ["Al", 0.008, 0.2375, 0.9918], ["In", 0.2881, 0.9623, 0.9999], ["Al", 0.0328, 0.7352, 0.9942], ["In", 0.2584, 0.5302, 0.9977], ["Al", 0.5257, 0.2308, 0.0], ["In", 0.7498, 0.0284, 0.003], ["Al", 0.5148, 0.7569, 0.999], ["In", 0.7205, 0.5228, 0.9992], ["Zn", 0.9673, 0.9761, 0.9468], ["Zn", 0.6057, 0.3614, 0.9303], ["Zn", 0.4604, 0.541, 0.4891], ["Zn", 0.2798, 0.7861, 0.59], ["Zn", 0.4181, 0.1956, 0.7822], ["O", 0.1442, 0.7419, 0.5607], ["Zn", 0.813, 0.6666, 0.5909], ["O", 0.1116, 0.3594, 0.7346], ["O", 0.3285, 0.0711, 0.6362], ["O", 0.1689, 0.5543, 0.496], ["Zn", 0.0459, 0.0743, 0.7237], ["O", 0.3866, 0.1593, 0.8364], ["Zn", 0.5219, 0.4662, 0.7806], ["O", 0.0438, 0.1204, 0.9632], ["O", 0.8135, 0.2932, 0.7391], ["Zn", 0.9303, 0.5589, 0.6574], ["O", 0.0738, 0.4586, 0.5601], ["Zn", 0.2453, 0.9251, 0.4549], ["O", 0.6322, 0.325, 0.5473], ["O", 0.1334, 0.1542, 0.8797], ["Zn", 0.4817, 0.2959, 0.8506], ["Zn", 0.7231, 0.4262, 0.4493], ["Zn", 0.5563, 0.842, 0.6777], ["O", 0.2456, 0.5335, 0.6082], ["Zn", 0.6737, 0.6889, 0.8616], ["O", 0.8444, 0.1992, 0.6509], ["Zn", 0.9715, 0.098, 0.6515], ["O", 0.4923, 0.9382, 0.5344], ["Zn", 0.45, 0.6045, 0.7096], ["Zn", 0.3798, 0.9199, 0.7492], ["Zn", 0.2645, 0.4133, 0.817], ["Zn", 0.4334, 0.7877, 0.5254], ["Zn", 0.3988, 0.7413, 0.4539], ["Zn", 0.5282, 0.7195, 0.6054], ["Zn", 0.6515, 0.6338, 0.9299], ["Zn", 0.2212, 0.4442, 0.5291], ["O", 0.5461, 0.302, 0.7642], ["Zn", 0.2032, 0.6445, 0.6512], ["Zn", 0.7691, 0.5086, 0.806], ["Zn", 0.0491, 0.4517, 0.7756], ["O", 0.8081, 0.5566, 0.6944], ["Zn", 0.8758, 0.011, 0.8022], ["Zn", 0.5086, 0.0537, 0.8554], ["Y", 0.4683, 0.0243, 0.5928], ["O", 0.709, 0.2391, 0.9122], ["Zn", 0.624, 0.9498, 0.5024], ["Zn", 0.8308, 0.1616, 0.4789], ["Zn", 0.4306, 0.9558, 0.9358], ["O", 0.2023, 0.3031, 0.9336], ["O", 0.1038, 0.1522, 0.6804], ["O", 0.2834, 0.8216, 0.7738], ["Zn", 0.2728, 0.1835, 0.6716], ["O", 0.0925, 0.1614, 0.4209], ["O", 0.3965, 0.4529, 0.5264], ["Zn", 0.0219, 0.764, 0.4365], ["O", 0.0821, 0.9335, 0.4439], ["Zn", 0.8922, 0.4362, 0.9296], ["Zn", 0.7093, 0.6622, 0.7318], ["Zn", 0.7148, 0.1651, 0.5569], ["Zn", 0.8435, 0.3565, 0.6311], ["Zn", 0.0496, 0.2856, 0.4541], ["Zn", 0.9002, 0.7955, 0.5207], ["Zn", 0.8026, 0.1775, 0.703], ["Zn", 0.7937, 0.9225, 0.7238], ["O", 0.4376, 0.4417, 0.8264], ["Zn", 0.1357, 0.3978, 0.6153], ["O", 0.8177, 0.5212, 0.6178], ["Zn", 0.154, 0.6078, 0.8436], ["O", 0.2828, 0.0174, 0.9462], ["O", 0.877, 0.1535, 0.5679], ["O", 0.2343, 0.3478, 0.6652], ["Zn", 0.0725, 0.3189, 0.6858], ["Zn", 0.4746, 0.2924, 0.5305], ["O", 0.5043, 0.9104, 0.8269], ["Zn", 0.7373, 0.4186, 0.5236], ["Zn", 0.9356, 0.3054, 0.8377], ["Zn", 0.1196, 0.3296, 0.888], ["O", 0.9856, 0.935, 0.8917], ["O", 0.4051, 0.7048, 0.569], ["O", 0.7257, 0.4785, 0.9426], ["Zn", 0.1426, 0.2315, 0.7749], ["O", 0.6249, 0.6514, 0.4226], ["O", 0.8629, 0.7879, 0.4257], ["Zn", 0.5726, 0.3745, 0.5947], ["O", 0.3019, 0.5729, 0.6854], ["Zn", 0.4901, 0.0901, 0.7084], ["O", 0.147, 0.6683, 0.4204], ["O", 0.3789, 0.5803, 0.4404], ["O", 0.4239, 0.8509, 0.9762], ["O", 0.3013, 0.5218, 0.9395], ["O", 0.0683, 0.3241, 0.8106], ["O", 0.5823, 0.6871, 0.6958], ["O", 0.671, 0.3519, 0.6349], ["O", 0.6701, 0.5245, 0.7624], ["Zn", 0.5487, 0.3099, 0.71], ["Zn", 0.6513, 0.0928, 0.9311], ["Zn", 0.1653, 0.7157, 0.5069], ["O", 0.6996, 0.0991, 0.5075], ["Zn", 0.8185, 0.4541, 0.7352], ["O", 0.4741, 0.0513, 0.7613], ["Zn", 0.3849, 0.5363, 0.5734], ["Zn", 0.9099, 0.0005, 0.5792], ["O", 0.6269, 0.1091, 0.5984], ["Zn", 0.3587, 0.8356, 0.8294], ["O", 0.5486, 0.6381, 0.8878], ["Zn", 0.3445, 0.0211, 0.5249], ["Zn", 0.1428, 0.5409, 0.9305], ["O", 0.9075, 0.6541, 0.5503], ["Y", 0.9151, 0.7178, 0.7937], ["O", 0.5185, 0.6955, 0.4906], ["O", 0.9932, 0.9008, 0.8005], ["Y", 0.3776, 0.4459, 0.6442], ["Zn", 0.4287, 0.3471, 0.4456], ["Zn", 0.2886, 0.2541, 0.5716], ["Zn", 0.9853, 0.0903, 0.8734], ["O", 0.4828, 0.3199, 0.966], ["O", 0.8363, 0.4102, 0.4104], ["O", 0.7381, 0.0315, 0.7739], ["Zn", 0.0556, 0.0319, 0.4895], ["O", 0.3881, 0.2288, 0.7072], ["O", 0.0391, 0.6622, 0.6342], ["O", 0.8786, 0.8518, 0.6021], ["Zn", 0.0606, 0.6109, 0.5817], ["O", 0.0077, 0.7216, 0.4874], ["O", 0.7741, 0.6624, 0.8245], ["Zn", 0.2503, 0.0948, 0.8514], ["Zn", 0.2027, 0.5313, 0.4447], ["O", 0.8131, 0.0489, 0.9478], ["O", 0.2938, 0.3027, 0.7786], ["O", 0.3165, 0.6797, 0.8393], ["Zn", 0.0777, 0.8748, 0.8522], ["O", 0.5107, 0.4509, 0.6878], ["Zn", 0.0395, 0.8283, 0.6252], ["O", 0.563, 0.0005, 0.4478], ["O", 0.6292, 0.1713, 0.6937], ["Zn", 0.3026, 0.6512, 0.7837], ["O", 0.208, 0.4625, 0.8663], ["Zn", 0.5948, 0.9774, 0.791], ["O", 0.0453, 0.9954, 0.6164], ["Zn", 0.2768, 0.2143, 0.483], ["O", 0.9123, 0.5378, 0.7731], ["Zn", 0.7644, 0.8585, 0.6378], ["O", 0.2633, 0.958, 0.5702], ["Y", 0.9387, 0.7353, 0.9053], ["O", 0.4268, 0.9334, 0.6993], ["O", 0.7438, 0.8298, 0.4957], ["O", 0.4513, 0.2286, 0.4808], ["O", 0.0324, 0.7155, 0.849], ["O", 0.8839, 0.0442, 0.4433], ["Zn", 0.1587, 0.9333, 0.7866], ["O", 0.5367, 0.017, 0.9049], ["O", 0.6176, 0.1295, 0.9825], ["O", 0.2176, 0.8095, 0.6384], ["O", 0.7799, 0.3539, 0.8234], ["O", 0.2942, 0.8064, 0.4914], ["Zn", 0.3537, 0.3539, 0.9362], ["O", 0.2338, 0.0547, 0.4881], ["O", 0.0401, 0.4468, 0.4437], ["O", 0.4075, 0.3496, 0.5932], ["O", 0.4031, 0.1531, 0.5523], ["O", 0.1757, 0.5467, 0.7927], ["O", 0.872, 0.1341, 0.8377], ["O", 0.7655, 0.7223, 0.9044], ["O", 0.2225, 0.9387, 0.8375], ["O", 0.6078, 0.6593, 0.9795], ["Zn", 0.8633, 0.2087, 0.9333], ["O", 0.5147, 0.546, 0.6118], ["O", 0.1993, 0.2834, 0.5232], ["Zn", 0.6733, 0.1824, 0.6419], ["Y", 0.7058, 0.2294, 0.7829], ["O", 0.1492, 0.0747, 0.7614], ["O", 0.5517, 0.4492, 0.447], ["O", 0.9725, 0.8156, 0.9597], ["O", 0.1434, 0.2336, 0.5954], ["O", 0.9844, 0.9434, 0.5302], ["O", 0.6862, 0.7174, 0.6198], ["Y", 0.0134, 0.2682, 0.5474], ["O", 0.7593, 0.5389, 0.4872], ["Zn", 0.1856, 0.1412, 0.9346], ["O", 0.269, 0.3294, 0.4408], ["Y", 0.6609, 0.544, 0.654], ["O", 0.4746, 0.376, 0.8966], ["Y", 0.2942, 0.3992, 0.7263], ["O", 0.6064, 0.1818, 0.835], ["Zn", 0.8161, 0.9076, 0.4559], ["Zn", 0.68, 0.6821, 0.4754], ["Zn", 0.5926, 0.154, 0.4671], ["O", 0.7175, 0.2516, 0.4488], ["O", 0.912, 0.3223, 0.9684], ["Y", 0.9703, 0.5374, 0.5055], ["O", 0.396, 0.5468, 0.7553], ["O", 0.9939, 0.1859, 0.4918], ["O", 0.7015, 0.916, 0.6795], ["O", 0.8071, 0.782, 0.7492], ["Y", 0.3973, 0.5424, 0.878], ["O", 0.9006, 0.0391, 0.7066], ["O", 0.4776, 0.8634, 0.6278], ["Zn", 0.7388, 0.2299, 0.8621], ["O", 0.9467, 0.306, 0.8918], ["O", 0.3685, 0.8716, 0.4205], ["Zn", 0.1875, 0.0738, 0.6079], ["O", 0.0, 0.4049, 0.648], ["O", 0.8896, 0.3743, 0.5193], ["O", 0.1305, 0.6383, 0.9778], ["Zn", 0.3331, 0.911, 0.6563], ["Zn", 0.1211, 0.9043, 0.5529], ["O", 0.9925, 0.5577, 0.9161]]}, "structure_after_r2scan": {"lattice_angstrom": [[11.771, 0.0, 0.0], [0.0, 11.771, 0.0], [0.0, 0.0, 36.858]], "sites_fractional": [["Al", 0.9971, 0.0425, 0.4168], ["In", 0.2221, 0.2347, 0.3936], ["Al", 0.9619, 0.4666, 0.4021], ["In", 0.245, 0.7611, 0.3848], ["Al", 0.4791, 0.9615, 0.4115], ["In", 0.749, 0.2587, 0.3929], ["Al", 0.4996, 0.5611, 0.4165], ["In", 0.7387, 0.729, 0.39], ["As", 0.1022, 0.378, 0.3579], ["As", 0.3891, 0.1152, 0.367], ["As", 0.0938, 0.8927, 0.3594], ["As", 0.3952, 0.6256, 0.3592], ["As", 0.591, 0.3796, 0.3627], ["As", 0.8884, 0.1224, 0.3612], ["As", 0.604, 0.878, 0.3616], ["As", 0.8926, 0.6138, 0.3576], ["Al", 0.9954, 0.2469, 0.3185], ["In", 0.249, 0.9994, 0.3207], ["Al", 0.0006, 0.7516, 0.3193], ["In", 0.2505, 0.5002, 0.32], ["Al", 0.4973, 0.2472, 0.3213], ["In", 0.7484, 0.0001, 0.321], ["Al", 0.5015, 0.7523, 0.3186], ["In", 0.7415, 0.4901, 0.3207], ["As", 0.1142, 0.125, 0.2794], ["As", 0.3858, 0.375, 0.2794], ["As", 0.1142, 0.625, 0.2794], ["As", 0.3858, 0.875, 0.2794], ["As", 0.6142, 0.125, 0.2794], ["As", 0.8858, 0.375, 0.2794], ["As", 0.6142, 0.625, 0.2794], ["As", 0.8858, 0.875, 0.2794], ["Al", 0.0, 0.0, 0.2395], ["In", 0.25, 0.25, 0.2395], ["Al", 0.0, 0.5, 0.2395], ["In", 0.25, 0.75, 0.2395], ["Al", 0.5, 0.0, 0.2395], ["In", 0.75, 0.25, 0.2395], ["Al", 0.5, 0.5, 0.2395], ["In", 0.75, 0.75, 0.2395], ["As", 0.1142, 0.375, 0.1996], ["As", 0.3858, 0.125, 0.1996], ["As", 0.1142, 0.875, 0.1996], ["As", 0.3858, 0.625, 0.1996], ["As", 0.6142, 0.375, 0.1996], ["As", 0.8858, 0.125, 0.1996], ["As", 0.6142, 0.875, 0.1996], ["As", 0.8858, 0.625, 0.1996], ["Al", 0.0, 0.25, 0.1597], ["In", 0.25, 0.0, 0.1597], ["Al", 0.0, 0.75, 0.1597], ["In", 0.25, 0.5, 0.1597], ["Al", 0.5, 0.25, 0.1597], ["In", 0.75, 0.0, 0.1597], ["Al", 0.5, 0.75, 0.1597], ["In", 0.75, 0.5, 0.1597], ["As", 0.1142, 0.125, 0.1198], ["As", 0.3858, 0.375, 0.1198], ["As", 0.1142, 0.625, 0.1198], ["As", 0.3858, 0.875, 0.1198], ["As", 0.6142, 0.125, 0.1198], ["As", 0.8858, 0.375, 0.1198], ["As", 0.6142, 0.625, 0.1198], ["As", 0.8858, 0.875, 0.1198], ["Al", 0.003, 0.9987, 0.0797], ["In", 0.2478, 0.2516, 0.0778], ["Al", 0.0014, 0.4949, 0.076], ["In", 0.2498, 0.7494, 0.0805], ["Al", 0.5021, 0.0, 0.0798], ["In", 0.7527, 0.2513, 0.0805], ["Al", 0.5005, 0.4983, 0.0805], ["In", 0.7563, 0.7464, 0.0786], ["As", 0.1218, 0.374, 0.0326], ["As", 0.3852, 0.1201, 0.0398], ["As", 0.116, 0.8722, 0.0389], ["As", 0.395, 0.632, 0.0415], ["As", 0.6137, 0.3738, 0.0414], ["As", 0.8981, 0.1333, 0.0417], ["As", 0.6245, 0.8811, 0.0406], ["As", 0.8866, 0.6227, 0.035], ["Al", 0.0015, 0.24, 0.9926], ["In", 0.2802, 0.9631, 0.0013], ["Al", 0.0237, 0.7375, 0.9961], ["In", 0.253, 0.5318, 0.9992], ["Al", 0.5169, 0.2326, 0.0017], ["In", 0.7429, 0.0326, 0.0044], ["Al", 0.5081, 0.7586, 0.0011], ["In", 0.7142, 0.5243, 0.0005], ["Zn", 0.9567, 0.9786, 0.9491], ["Zn", 0.5921, 0.3663, 0.9324], ["Zn", 0.4482, 0.5394, 0.4911], ["Zn", 0.2664, 0.7896, 0.5924], ["Zn", 0.4013, 0.2003, 0.7849], ["O", 0.1297, 0.7459, 0.5637], ["Zn", 0.7996, 0.6692, 0.5924], ["O", 0.0936, 0.3613, 0.7367], ["O", 0.3162, 0.0727, 0.6387], ["O", 0.1531, 0.5565, 0.4994], ["Zn", 0.0331, 0.0764, 0.726], ["O", 0.3702, 0.162, 0.8392], ["Zn", 0.5054, 0.469, 0.7832], ["O", 0.035, 0.1206, 0.9648], ["O", 0.795, 0.2963, 0.7417], ["Zn", 0.9167, 0.5621, 0.6595], ["O", 0.068, 0.4577, 0.5662], ["Zn", 0.2337, 0.9274, 0.457], ["O", 0.6219, 0.3282, 0.5494], ["O", 0.1153, 0.1566, 0.8816], ["Zn", 0.4658, 0.2989, 0.853], ["Zn", 0.7112, 0.4298, 0.4494], ["Zn", 0.5431, 0.8459, 0.6805], ["O", 0.241, 0.5363, 0.6116], ["Zn", 0.6546, 0.696, 0.8641], ["O", 0.8321, 0.2021, 0.6542], ["Zn", 0.9596, 0.1029, 0.653], ["O", 0.4826, 0.9406, 0.5374], ["Zn", 0.4372, 0.6048, 0.712], ["Zn", 0.3615, 0.9245, 0.7515], ["Zn", 0.2465, 0.4149, 0.8194], ["Zn", 0.4237, 0.79, 0.5278], ["Zn", 0.3809, 0.7413, 0.457], ["Zn", 0.5145, 0.7225, 0.608], ["Zn", 0.6366, 0.6367, 0.9318], ["Zn", 0.2087, 0.4463, 0.5318], ["O", 0.5301, 0.3047, 0.7668], ["Zn", 0.1934, 0.6445, 0.6529], ["Zn", 0.7528, 0.5112, 0.8089], ["Zn", 0.0314, 0.4543, 0.7775], ["O", 0.7944, 0.5602, 0.6969], ["Zn", 0.8584, 0.0146, 0.8047], ["Zn", 0.4931, 0.0563, 0.8575], ["Y", 0.4579, 0.0273, 0.5952], ["O", 0.6954, 0.2434, 0.9145], ["Zn", 0.6127, 0.9528, 0.5045], ["Zn", 0.8211, 0.1664, 0.4805], ["Zn", 0.4224, 0.9547, 0.9376], ["O", 0.192, 0.2999, 0.9361], ["O", 0.09, 0.1542, 0.683], ["O", 0.2675, 0.8244, 0.7764], ["Zn", 0.2586, 0.1873, 0.6729], ["O", 0.0829, 0.1654, 0.4228], ["O", 0.3855, 0.4558, 0.5299], ["Zn", 0.0132, 0.7732, 0.4382], ["O", 0.0716, 0.9402, 0.4455], ["Zn", 0.8792, 0.4406, 0.9311], ["Zn", 0.6941, 0.6653, 0.7344], ["Zn", 0.7051, 0.1663, 0.5592], ["Zn", 0.8308, 0.3598, 0.6337], ["Zn", 0.0456, 0.2914, 0.4551], ["Zn", 0.8874, 0.8009, 0.5223], ["Zn", 0.7873, 0.1789, 0.7059], ["Zn", 0.7804, 0.9247, 0.7265], ["O", 0.4198, 0.4436, 0.8287], ["Zn", 0.124, 0.4022, 0.6173], ["O", 0.8049, 0.5254, 0.62], ["Zn", 0.1358, 0.6085, 0.8459], ["O", 0.2731, 0.0143, 0.9471], ["O", 0.8673, 0.1569, 0.571], ["O", 0.2188, 0.3509, 0.667], ["Zn", 0.0578, 0.3211, 0.6875], ["Zn", 0.4638, 0.2933, 0.533], ["O", 0.488, 0.9125, 0.829], ["Zn", 0.7271, 0.4203, 0.5249], ["Zn", 0.9211, 0.3078, 0.8408], ["Zn", 0.1054, 0.3324, 0.8921], ["O", 0.9712, 0.9353, 0.894], ["O", 0.3927, 0.7093, 0.5717], ["O", 0.7141, 0.4811, 0.9439], ["Zn", 0.1251, 0.233, 0.7771], ["O", 0.6163, 0.652, 0.4248], ["O", 0.8531, 0.7908, 0.4277], ["Zn", 0.5624, 0.3776, 0.5966], ["O", 0.2888, 0.5714, 0.6883], ["Zn", 0.4735, 0.0949, 0.711], ["O", 0.1502, 0.6886, 0.4266], ["O", 0.3668, 0.5806, 0.4433], ["O", 0.4158, 0.8521, 0.9784], ["O", 0.2872, 0.5241, 0.9405], ["O", 0.0502, 0.326, 0.8121], ["O", 0.568, 0.6904, 0.6984], ["O", 0.6601, 0.3554, 0.6371], ["O", 0.6538, 0.5283, 0.7653], ["Zn", 0.5353, 0.3134, 0.7126], ["Zn", 0.6402, 0.095, 0.9326], ["Zn", 0.1524, 0.7187, 0.5092], ["O", 0.6908, 0.1017, 0.5098], ["Zn", 0.8003, 0.457, 0.7378], ["O", 0.4556, 0.0555, 0.7638], ["Zn", 0.3744, 0.541, 0.5762], ["Zn", 0.9011, 0.0029, 0.5815], ["O", 0.6174, 0.1098, 0.601], ["Zn", 0.3421, 0.8379, 0.8313], ["O", 0.5311, 0.6408, 0.8906], ["Zn", 0.3349, 0.0229, 0.5271], ["Zn", 0.1288, 0.5509, 0.9337], ["O", 0.8954, 0.6571, 0.5518], ["Y", 0.8973, 0.7202, 0.7967], ["O", 0.505, 0.695, 0.4931], ["O", 0.9759, 0.9038, 0.8035], ["Y", 0.3682, 0.4443, 0.6472], ["Zn", 0.4203, 0.3444, 0.4463], ["Zn", 0.2779, 0.2558, 0.5744], ["Zn", 0.9691, 0.0889, 0.8755], ["O", 0.4711, 0.3241, 0.9684], ["O", 0.8308, 0.4084, 0.4128], ["O", 0.7205, 0.0363, 0.777], ["Zn", 0.0415, 0.038, 0.4903], ["O", 0.3738, 0.2359, 0.7085], ["O", 0.0275, 0.6638, 0.6365], ["O", 0.8662, 0.8545, 0.6044], ["Zn", 0.0427, 0.6139, 0.5831], ["O", 0.9956, 0.728, 0.4894], ["O", 0.7571, 0.6652, 0.8277], ["Zn", 0.2329, 0.0984, 0.8533], ["Zn", 0.1905, 0.542, 0.4476], ["O", 0.8032, 0.0539, 0.9488], ["O", 0.276, 0.3055, 0.7808], ["O", 0.2994, 0.6816, 0.8417], ["Zn", 0.0628, 0.8746, 0.8546], ["O", 0.5035, 0.4554, 0.69], ["Zn", 0.0282, 0.8293, 0.627], ["O", 0.555, 0.0005, 0.4504], ["O", 0.6136, 0.1735, 0.6958], ["Zn", 0.2868, 0.6523, 0.7866], ["O", 0.1903, 0.4635, 0.8683], ["Zn", 0.5771, 0.9817, 0.7931], ["O", 0.0332, 0.9966, 0.6198], ["Zn", 0.2675, 0.2152, 0.4854], ["O", 0.895, 0.5412, 0.7758], ["Zn", 0.75, 0.8607, 0.6394], ["O", 0.2517, 0.9597, 0.5725], ["Y", 0.9198, 0.7406, 0.9077], ["O", 0.4129, 0.9367, 0.7021], ["O", 0.7317, 0.8324, 0.4975], ["O", 0.4433, 0.2311, 0.4834], ["O", 0.0145, 0.7165, 0.8516], ["O", 0.8738, 0.0476, 0.4457], ["Zn", 0.1413, 0.9344, 0.7895], ["O", 0.526, 0.0186, 0.9065], ["O", 0.6088, 0.1312, 0.9842], ["O", 0.2058, 0.8105, 0.6414], ["O", 0.7645, 0.3565, 0.8263], ["O", 0.282, 0.8105, 0.495], ["Zn", 0.3418, 0.3541, 0.9382], ["O", 0.2232, 0.056, 0.4908], ["O", 0.0335, 0.4542, 0.4447], ["O", 0.3986, 0.3464, 0.5971], ["O", 0.3925, 0.1544, 0.5549], ["O", 0.158, 0.5495, 0.7949], ["O", 0.8559, 0.1368, 0.8407], ["O", 0.7456, 0.732, 0.9067], ["O", 0.2063, 0.9408, 0.8404], ["O", 0.6009, 0.6596, 0.982], ["Zn", 0.8491, 0.2142, 0.9356], ["O", 0.5034, 0.5476, 0.6143], ["O", 0.1909, 0.2853, 0.5262], ["Zn", 0.6609, 0.1857, 0.6442], ["Y", 0.6895, 0.2327, 0.7858], ["O", 0.1358, 0.0758, 0.7638], ["O", 0.5399, 0.4507, 0.4487], ["O", 0.9618, 0.8181, 0.9618], ["O", 0.1322, 0.2324, 0.5979], ["O", 0.9737, 0.9491, 0.5321], ["O", 0.673, 0.7207, 0.6214], ["Y", 0.0034, 0.2714, 0.5497], ["O", 0.7487, 0.5406, 0.4883], ["Zn", 0.1753, 0.1376, 0.9353], ["O", 0.2603, 0.3242, 0.443], ["Y", 0.6485, 0.5483, 0.6564], ["O", 0.4605, 0.3789, 0.8988], ["Y", 0.2747, 0.4031, 0.7288], ["O", 0.5899, 0.1857, 0.8376], ["Zn", 0.8016, 0.911, 0.4568], ["Zn", 0.6666, 0.6851, 0.4769], ["Zn", 0.5838, 0.1559, 0.4692], ["O", 0.7075, 0.2541, 0.4507], ["O", 0.9038, 0.3254, 0.9701], ["Y", 0.9526, 0.5444, 0.5046], ["O", 0.3796, 0.5485, 0.7576], ["O", 0.9834, 0.1944, 0.4935], ["O", 0.6903, 0.9163, 0.682], ["O", 0.7895, 0.7855, 0.7525], ["Y", 0.3807, 0.5451, 0.8805], ["O", 0.8862, 0.042, 0.7107], ["O", 0.4659, 0.8667, 0.6307], ["Zn", 0.7222, 0.2357, 0.8646], ["O", 0.933, 0.3145, 0.8943], ["O", 0.359, 0.8727, 0.4233], ["Zn", 0.176, 0.0733, 0.6097], ["O", 0.986, 0.4077, 0.6501], ["O", 0.8818, 0.3837, 0.5236], ["O", 0.1253, 0.6427, 0.9807], ["Zn", 0.321, 0.9133, 0.6586], ["Zn", 0.1118, 0.9071, 0.5529], ["O", 0.9778, 0.5666, 0.9204]]}, "definitions": "The barrier for holes is the channel's valence edge less the insulator's, and that for electrons is the insulator's conduction edge less the channel's. By our own rule, the glass's valence edge passes over one filled level for every 20 anions, which in oxides usually puts it 0.2 to 0.7 eV under the highest, and with nitrogen can put it further. Its conduction edge passes over up to as many empty levels that are spread over fewer than ten atoms.", "run_times": ["r²SCAN and HSE06 on the channel's crystal in our DFT code (8 atoms): 322 s on 16 vCPUs (Intel Xeon).", "melt, quench and vibrations of the glass with PET-MAD, 6 runs (131 atoms): 2,338 to 2,551 s each on 4 vCPUs (AMD EPYC).", "r²SCAN relaxation of the glass in our DFT code, 6 runs (131 atoms): 335 to 768 s each on 16 vCPUs (Intel Xeon).", "levels of the glass in our DFT code, once with HSE06 and twice with dielectric-dependent PBE0, 6 runs (131 atoms): 613 to 1,417 s each on 16 vCPUs (AMD EPYC, Intel Xeon).", "melt and quench of the insulator on the channel with PET-MAD, 10 runs (295 atoms): 610 to 1,778 s each on 16 vCPUs (AMD EPYC, Intel Xeon).", "r²SCAN relaxation of the stack in our DFT code, 10 runs (295 atoms): 332 to 806 s each on 16 vCPUs (AMD EPYC, Intel Xeon)."]}